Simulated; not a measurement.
{"formula": "Cs2SiOS2", "space_group": "P-1", "property": "orbital make-up of the electronic states", "method": {"name": "r²SCAN+rVV10, with Löwdin's projections of the states", "program": "our DFT code", "known_error": "In our tests on 61 crystals, our DFT code and VASP agreed within 0.05 eV on a centre and 1 point on a share nine times in ten, but another choice of orbitals often changes a share by 10 to 60% of itself, and typically moves a centre by 0.1 eV, or by 0.3 for an early metal's d and 0.7 for a metal's p."}, "notes": ["Our DFT code projects the states on free atoms' orbitals, made orthogonal by Löwdin's method, and our own script averages over energy, so counts and shares are approximate.", "A shell's centre is the mean energy of the middle 80% of its filled states, over all its element's atoms, and its marks are the means around their 10% and 90% points. Its count includes its share of the bonds, so a formally empty shell has one too.", "Energies are from the valence-band top, and states are counted down to −12 eV, or −17 for Cs 5p. A shell may have gaps between its marks, so its centre is a mean and needn't be a level. Weight in a distant band can pull a mark far out, and the centre too.", "The shares of the highest filled and the lowest empty state are means over any states that are degenerate with them. Those within 0.3 eV can differ, since a flatter band nearby can outweigh that state.", "The empty d shell of Cs isn't projected on, so the other atoms' shares take in part of that weight.", "These states are calculated without spin–orbit coupling, which would split Cs 5p.", "The remaining notes are on the crystal's structure and ground state.", "The gap in r²SCAN+rVV10 is typically 20 to 30% too narrow, by our tests."], "caution": "Some of these results are doubtful; see the notes after them.", "structure": {"cell": {"a": 7.195, "b": 7.504, "c": 9.127, "alpha": 78.89, "beta": 50.29, "gamma": 71.17}, "sites": [["Cs", "2i", 0.1393, 0.1158, 0.1969], ["Cs", "2i", 0.2093, 0.2845, 0.6777], ["Si", "2i", 0.4817, 0.4614, 0.1449], ["O", "2i", 0.3099, 0.4621, 1.0761], ["S", "2i", 0.2979, 0.6627, 0.3547], ["S", "2i", 0.3654, 0.8112, 0.8142]], "relaxed_in": "r²SCAN+rVV10", "starting_structure": "a calculated one from the Open Quantum Materials Database"}, "values": {"filled_shells": {"Cs 5p": {"electrons_per_atom": 6.0, "centre_eV": -7.45, "lower_mark_eV": -7.9, "upper_mark_eV": -6.9}, "Si 3p": {"electrons_per_atom": 1.5, "centre_eV": -5.44, "lower_mark_eV": -11.4, "upper_mark_eV": -1.2}, "O 2p": {"electrons_per_atom": 5.1, "centre_eV": -4.06, "lower_mark_eV": -6.9, "upper_mark_eV": -1.8}, "S 3p": {"electrons_per_atom": 5.0, "centre_eV": -1.03, "lower_mark_eV": -3.7, "upper_mark_eV": -0.1}}, "shares_within_0.3_eV_of_the_valence_band_top_percent": {"S 3p": 92, "O 2p": 4, "the rest": 4}, "shares_within_0.3_eV_of_the_conduction_band_bottom_percent": {"S 3p": 5, "Si 3p": 3, "the rest": 92}, "shares_of_the_highest_filled_state_percent": {"S 3p": 91, "O 2p": 5, "the rest": 3}, "shares_of_the_lowest_empty_state_percent": {"S 3p": 3, "Si 3p": 2, "the rest": 95}}, "ground_state": {"method": "r²SCAN+rVV10", "program": "our DFT code", "energy_above_hull_meV_per_atom": 33, "magnetic_order": "none"}, "notes_on_the_results": {"notes": ["What a shell has below the lowest energy that is counted, as in the 2s bands of N, O and F, is left out, so its count can be short. That limit may run through a band here, so the marks and centres of Si 3p may depend on it.", "The highest energy at which Cs 5p holds most of the states is −7.08 eV, and the next band begins 0.10 eV above that.", "The rest of the states lies in shells that aren't named, such as most elements' outer s, or in no orbital, as between the atoms. At the conduction-band bottom it is so large that the named shells are a poor description. Most metals' empty p shells aren't projected on, so their neighbours' counts and shares take in part of that weight.", "The remaining notes are on the crystal's structure and ground state.", "The crystal's relaxation moved far from the starting structure."]}, "run_times": {"this_property": ["Our DFT code, r²SCAN+rVV10 single point with density of states (12 atoms, 4×4×4 k-mesh, 576-point k-mesh for the density of states): 23 s on 16 vCPUs (AMD EPYC)."]}}